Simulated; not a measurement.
{"formula": "PbHgTi2O6", "space_group": "C2/c", "property": "relaxed structure and formation energy", "method": {"name": "r²SCAN", "program": "dft", "known_error": "On oxides and halides in our tests, it missed measured formation enthalpies by 0.07 eV per atom and volumes by 1% on average. Its competing phases and elements may have used any of our builds. Put on one zero, their energies agreed within 0.13 meV per atom in nine of ten, but about one magnetic run in fifty ended in another state."}, "notes": ["A learned potential took the relaxation's first steps, and DFT finished it. No distortion of lower symmetry was looked for, except any that an order of spins or orbitals brings, so the crystal may be unstable against one.", "The values with spin–orbit coupling rest on a further run, with no atom moved. All the others leave it out. In our tests on four compounds of Pb, formation energies lay 0.12 eV per atom below measured enthalpies on average without the coupling, and 0.03 below with it.", "The hull is built from a list of measured and predicted phases of these elements, in the same method. Most of those were relaxed by a learned potential and then loosely by DFT, which in a few left the potential's cell as it was.", "In our tests the cohesive energies of 22 transition metals missed by 0.4 eV per atom on average, and a compound carries its elements' errors in proportion.", "Without spin–orbit coupling, which lowers free atoms of Tl, Pb, Bi and Po, the cohesive energy is too high.", "A label such as O1 counts that element's sites, in the structure's order.", "Our list of phases has no other structure of this formula, so none was compared.", "The gap in r²SCAN is typically 20 to 30% too narrow, by our tests."], "values": {"formation_energy_eV_per_atom": -2.29, "energy_above_hull_meV_per_atom": 65, "cohesive_energy_eV_per_atom": 5.26, "band_gap_eV": 2.68, "gap_is_direct": false, "least_direct_gap_eV": 2.72, "density_g_per_cm3": 6.4, "volume_Å3_per_atom": 15.55, "magnetic_order": "none", "formation_energy_with_spin_orbit_eV_per_atom": -2.257, "band_gap_with_spin_orbit_eV": 2.63, "least_direct_gap_with_spin_orbit_eV": 2.67, "dimensions_of_bonding": 3, "is_polar": false, "nearest_neighbours_Å": {"Ti–O": 1.79, "Hg–O": 2.02, "Pb–O": 2.38}, "neighbours": {"Pb": "6 O (2 at 2.38, 2 at 2.54 and 2 at 2.71 Å)", "Hg": "4 O (2 at 2.02 and 2 at 2.69 Å, the nearest two 169° apart) [HgO₄, with angles of 73, 89, 100 and 169°]", "Ti": "5 O (4 at 1.79 to 1.91 and 1 at 2.26 Å) [distorted TiO₅ trigonal bipyramid]", "O1": "3 Ti (1 at 1.89, 1 at 1.91 and 1 at 2.26 Å, the nearest two 142° apart)", "O2": "1 Ti at 1.83 Å, 1 Hg at 2.02 Å (Ti–O–Hg 113°) and 1 Pb at 2.71 Å", "O3": "1 Ti at 1.79 Å, 2 Pb at 2.38 and 2.54 Å and 1 Hg at 2.69 Å"}, "shortest_distances_of_other_pairs_Å": {"Hg–Ti": 3.22, "Ti–Ti": 3.23, "Pb–Ti": 3.66, "Pb–Hg": 3.71, "Pb–Pb": 3.83}, "lowest_mixture_of_other_formulas": [{"formula": "PbTi3O7", "space_group": "P2_1/m", "share_of_atoms": 0.55, "formation_energy_eV_per_atom": -2.979, "structure_is_from": "the Materials Project"}, {"formula": "PbTiO3", "space_group": "P4mm", "share_of_atoms": 0.25, "formation_energy_eV_per_atom": -2.544, "structure_is_from": "the Materials Project"}, {"formula": "HgO", "space_group": "Pnma", "share_of_atoms": 0.2, "formation_energy_eV_per_atom": -0.403, "structure_is_from": "the Materials Project"}], "energy_above_that_mixture_meV_per_atom": 65}, "structure": {"cell": {"a": 9.437, "b": 11.268, "c": 6.429, "beta": 114.54}, "sites": [["Pb", "4e", 0, 0.0925, 0.25], ["Hg", "4e", 0, 0.7434, 0.25], ["Ti", "8f", 0.1489, 0.4289, 0.1867], ["O", "8f", 0.1115, 0.4585, 0.4524], ["O", "8f", 0.1171, 0.2743, 0.0927], ["O", "8f", 0.1432, 0.0639, 0.6794]], "relaxed_in": "r²SCAN", "before_relaxation": {"source": "a calculated one from the Alexandria database", "space_group": "C2/c", "cell": {"a": 9.641, "b": 11.395, "c": 6.483, "beta": 114.45}, "sites": [["Pb", "4e", 0, 0.0918, 0.25], ["Hg", "4e", 0, 0.7453, 0.25], ["Ti", "8f", 0.1489, 0.4288, 0.1878], ["O", "8f", 0.1118, 0.4616, 0.4513], ["O", "8f", 0.1127, 0.2739, 0.0966], ["O", "8f", 0.1455, 0.0653, 0.6792]]}}, "notes_on_the_results": {"notes": ["Through its 6 O, Pb shares edges with 2 Pb and 3 Hg, and corners with 6 Ti. Through its 4 O, Hg shares edges with 3 Pb, and corners with 4 Ti. Through its 5 O, Ti shares edges with 2 Ti, and corners with 3 Pb, 2 Hg and 2 Ti (Ti–O–Ti 142°).", "The formation energy is relative to fcc Pb, solid Hg, ω-Ti (lower in r²SCAN than its usual form) and O₂ molecules.", "No moments survive from a start with parallel spins.", "The band gap is indirect, from a point near k = (0.51, 0, 0.06) to a point near k = (0.62, 0, −0.14). At their nearest, the two edges' k-points lie 0.19 Å⁻¹ apart. The least direct gap lies at a point near k = (0.56, 0, −0.09). Here k is in the reciprocal axes of the conventional cell."]}, "run_times": {"relaxation_and_ground_state": ["The learned potential PET-MAD, first guess at the structure, which DFT may not use (20 atoms): 12 s on 4 vCPUs (Intel Xeon).", "r²SCAN single point, 2 runs (20 atoms): 13 s (3×3×3 k-mesh) and 28 s (36 k-points, spin-polarised) on 4 vCPUs (Intel Xeon).", "r²SCAN relaxation, 2 runs (20 atoms): 15 s (120 k-points, 2 steps) and 21 s (36 k-points, 10 steps) on 16 vCPUs (Intel Xeon).", "r²SCAN single point with band energies, 2 runs (20 atoms, 36 k-points): 11 s (bands at 27 k-points) and 16 s (bands at 90 k-points) on 16 vCPUs (Intel Xeon).", "r²SCAN single point with band energies (20 atoms, 36 k-points, bands at 20 k-points): 22 s on 4 vCPUs (Intel Xeon).", "r²SCAN+SOC single point with band energies (20 atoms, 3×3×3 k-mesh, bands at 14 k-points): 24 s on 16 vCPUs (Intel Xeon).", "Together these used 28 vCPU-minutes."]}}